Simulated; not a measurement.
{"formula": "C10H9ClN2O4", "space_group": "P2_1", "property": "orbital make-up of the electronic states", "method": {"name": "r²SCAN+rVV10, with Löwdin's projections of the states", "program": "our DFT code", "known_error": "In our tests on 61 crystals, our DFT code and VASP agreed within 0.05 eV on a centre and 1 point on a share nine times in ten, but another choice of orbitals often changes a share by 10 to 60% of itself, and typically moves a centre by 0.1 eV, or by 0.3 for an early metal's d and 0.7 for a metal's p."}, "notes": ["Our DFT code projects the states on free atoms' orbitals, made orthogonal by Löwdin's method, and our own script averages over energy, so counts and shares are approximate.", "A shell's centre is the mean energy of the middle 80% of its filled states, over all its element's atoms, and its marks are the means around their 10% and 90% points. Its count includes its share of the bonds, so a formally empty shell has one too.", "Energies are from the valence-band top, and states are counted down to −12 eV. A shell may have gaps between its marks, so its centre is a mean and needn't be a level. Weight in a distant band can pull a mark far out, and the centre too.", "The shares of the highest filled and the lowest empty state are means over any states that are degenerate with them. Those within 0.3 eV can differ, since a flatter band nearby can outweigh that state.", "The rest of the states lies in shells that aren't named, such as most elements' outer s, or in no orbital, as between the atoms.", "The remaining notes are on the crystal's structure and ground state.", "In a crystal of molecules, the gap in r²SCAN+rVV10 was typically 35 to 45% narrower than by G₀W₀ in our tests."], "caution": "Some of these results are doubtful; see the notes after them.", "structure": {"cell": {"a": 7.077, "b": 6.471, "c": 11.521, "beta": 106}, "sites": [["C", "2a", 0.0419, -0.0015, 0.4252], ["C", "2a", 0.0676, 0.9809, 0.3095], ["C", "2a", 0.1017, 0.5, 0.8015], ["C", "2a", 0.0948, 0.9864, 0.9226], ["C", "2a", 0.1909, 0.7175, 0.8167], ["C", "2a", 0.2017, 0.9934, 0.5265], ["C", "2a", 0.2565, 0.9584, 0.2956], ["C", "2a", 0.3419, 0.7498, 0.9408], ["C", "2a", 0.3882, 0.9707, 0.5101], ["C", "2a", 0.4178, 0.9542, 0.3962], ["H", "2a", 0.0763, 0.402, 0.2467], ["H", "2a", 0.058, 0.4557, 0.8814], ["H", "2a", 0.104, 0.5156, 0.5631], ["H", "2a", 0.1836, 0.0112, 0.6162], ["H", "2a", 0.2579, 0.7453, 0.743], ["H", "2a", 0.2763, 0.9436, 0.2058], ["H", "2a", 0.3465, 0.618, 1.0005], ["H", "2a", 0.4355, 0.435, 0.6133], ["H", "2a", 0.4889, 0.7828, 0.9334], ["O", "2a", 0.0017, 0.126, 0.9507], ["O", "2a", 0.2726, 0.926, 0.9935], ["O", "2a", 0.277, 0.4588, 0.4021], ["O", "2a", 0.4679, 0.4592, 0.2841], ["N", "2a", 0.0467, 0.8719, 0.8207], ["N", "2a", 0.4417, 0.4626, 0.3848], ["Cl", "2a", 0.2975, 0.3236, 0.7949]], "relaxed_in": "r²SCAN+rVV10", "starting_structure": "a measured one from the Crystallography Open Database"}, "values": {"filled_shells": {"C 2p": {"electrons_per_atom": 2.6, "centre_eV": -4.98, "lower_mark_eV": -9.5, "upper_mark_eV": -1.3}, "H 1s": {"electrons_per_atom": 0.7, "centre_eV": -5.74, "lower_mark_eV": -10.1, "upper_mark_eV": -2.3}, "O 2p": {"electrons_per_atom": 4.5, "centre_eV": -3.44, "lower_mark_eV": -8.4, "upper_mark_eV": -0.7}, "N 2p": {"electrons_per_atom": 2.9, "centre_eV": -6.12, "lower_mark_eV": -9.7, "upper_mark_eV": -0.1}, "Cl 3p": {"electrons_per_atom": 5.1, "centre_eV": -2.35, "lower_mark_eV": -5.6, "upper_mark_eV": -1.2}}, "shares_within_0.3_eV_of_the_valence_band_top_percent": {"N 2p": 49, "O 2p": 26, "C 2p": 11, "H 1s": 8, "Cl 3p": 3, "the rest": 2}, "shares_within_0.3_eV_of_the_conduction_band_bottom_percent": {"O 2p": 41, "C 2p": 29, "N 2p": 26, "Cl 3p": 1, "the rest": 3}, "shares_of_the_highest_filled_state_percent": {"N 2p": 50, "O 2p": 23, "C 2p": 12, "H 1s": 8, "Cl 3p": 5, "the rest": 2}, "shares_of_the_lowest_empty_state_percent": {"O 2p": 43, "C 2p": 28, "N 2p": 25, "Cl 3p": 1, "the rest": 3}}, "ground_state": {"method": "r²SCAN+rVV10", "program": "our DFT code", "energy_above_hull_meV_per_atom": 364, "magnetic_order": "none"}, "notes_on_the_results": {"notes": ["What a shell has below the lowest energy that is counted, as in the 2s bands of N, O and F, is left out, so its count can be short. That limit may run through a band here, so the marks and centres of H 1s may depend on it.", "The remaining notes are on the crystal's structure and ground state.", "Its volume ends 6% smaller than in the measured structure from which it began. The calculation leaves out thermal and zero-point expansion."]}, "run_times": {"this_property": ["Our DFT code, r²SCAN+rVV10 single point with density of states (52 atoms, 48 k-points, 360-point k-mesh for the density of states): 2.3 min on 16 vCPUs (AMD EPYC)."]}}